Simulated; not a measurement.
{"formula": "RbAg3Se2", "space_group": "C2/m", "property": "phonon spectrum", "method": {"name": "harmonic phonons by finite displacements in r²SCAN", "program": "The DFT code for the forces and phonopy 4.13 for the interpolation, with our own scripts for the force constants and sums", "known_error": "In our tests of r²SCAN on insulators without moments, the highest optical frequency at Γ, without any longitudinal shift, was typically 1.3% from the measured one (91 crystals) and the entropy at 298 K 1.2% (62), with nine in ten within about 6 and 4%, but one soft polar mode was 30% too low."}, "notes": ["The force constants are from frozen waves at 6 distinct wavevectors, on a superlattice that is at least 8 Å across.", "The LO–TO splitting is from Born charges and ε∞ found by perturbation theory with r²SCAN.", "The optical frequencies at Γ are without the shift of the longitudinal modes.", "The sums over the modes are given whether or not the crystal survives to each temperature, and leave out anharmonicity and thermal expansion.", "An instability between the calculated wavevectors could be missed, as could a weak one to a uniform strain.", "The Debye temperature is that of a Debye spectrum with the same mean frequency, and can lie far from the usual one, which rests on the sound waves.", "The dispersion's lines are in the reciprocal axes of the conventional cell, and run from Γ up to the wave that doubles the primitive cell. A point with * is interpolated, which is least sure for the lowest branches, and can make a real mode imaginary. At ζ = 0 the longitudinal modes have their shift for that direction. On a superlattice under 10 Å across, a low mode with * can be off by half or more, as one was in our test of HfVGe. Here the interpolation may well make the lowest modes too soft.", "Wavevectors q are in the reciprocal axes of the conventional cell.", "The remaining notes are on the crystal's structure and ground state.", "r²SCAN puts Cu's and Ag's filled d levels too high, so such a compound's gap is typically 0.6 to 1.1 eV too narrow, and can close."], "caution": "Some of these results are doubtful; see the notes after them.", "values": {"has_imaginary_modes": null, "highest_frequency_cm-1": 180, "optical_frequencies_at_gamma_cm-1": [14, 28, 36, 41, 45, 46, 54, 56, 56, 57, 61, 64, 65, 72, 74, 77, 80, 84, 85, 87, 92, 94, 106, 133, 136, 137, 144, 144, 153, 155, 164, 169, 170], "highest_longitudinal_frequency_at_gamma_cm-1": 171, "frequencies_at_zone_boundary_cm-1": {"q = (1, 0, 0)": [9, 26, 29, 31, 32, 40, 44, 48, 48, 50, 51, 60, 61, 63, 66, 67, 71, 72, 76, 76, 83, 84, 91, 94, 96, 100, 129, 135, 137, 146, 150, 154, 164, 167, 172, 174], "q = (1, 0, 1/2)": [9, 17, 21, 26, 31, 35, 41, 50, 55, 55, 56, 60, 61, 63, 64, 67, 68, 70, 76, 83, 83, 84, 90, 94, 97, 102, 127, 135, 136, 145, 150, 151, 154, 164, 176, 178], "q = (0, 0, 1/2)": [13, 22, 25, 29, 35, 39, 40, 41, 44, 46, 52, 53, 60, 64, 68, 70, 71, 71, 76, 81, 84, 88, 88, 92, 94, 105, 136, 138, 139, 144, 153, 153, 157, 164, 167, 174], "q = (1/2, 1/2, 1/2)": [18, 28, 33, 34, 40, 45, 49, 50, 53, 55, 56, 61, 64, 66, 67, 70, 71, 74, 76, 79, 86, 88, 88, 94, 130, 133, 138, 138, 150, 151, 155, 158, 160, 165, 167, 180], "q = (1/2, 1/2, 0)": [18, 27, 31, 35, 41, 44, 49, 51, 54, 56, 58, 59, 65, 65, 67, 68, 69, 74, 78, 79, 84, 87, 88, 94, 129, 134, 138, 138, 149, 152, 156, 158, 160, 165, 171, 176]}, "dispersion_cm-1": {"(ζ, 0, 0)": {"ζ = 0": [0, 0, 0, 14, 28, 36, 41, 45, 47, 54, 56, 56, 58, 61, 64, 65, 72, 74, 77, 81, 84, 86, 87, 92, 94, 106, 136, 137, 138, 145, 153, 155, 163, 164, 169, 170], "ζ = 1/2*": [11, 17, 17, 30, 30, 35, 42, 48, 48, 50, 54, 57, 59, 63, 64, 68, 69, 74, 79, 82, 84, 85, 86, 93, 95, 103, 132, 135, 138, 145, 152, 154, 164, 166, 169, 173], "ζ = 1": [9, 26, 29, 31, 32, 40, 44, 48, 48, 50, 51, 60, 61, 63, 66, 67, 71, 72, 76, 76, 83, 84, 91, 94, 96, 100, 129, 135, 137, 146, 150, 154, 164, 167, 172, 174]}, "(0, ζ, 0)": {"ζ = 0": [0, 0, 0, 28, 28, 36, 41, 45, 46, 54, 56, 56, 57, 61, 65, 65, 72, 74, 77, 80, 84, 85, 87, 94, 106, 126, 133, 136, 137, 144, 150, 153, 155, 164, 169, 170], "ζ = 1/2*": [18, 27, 31, 35, 40, 48, 49, 51, 54, 54, 57, 60, 64, 65, 67, 69, 71, 74, 79, 81, 82, 87, 88, 94, 129, 135, 137, 139, 149, 153, 154, 158, 160, 165, 171, 176], "ζ = 1": [9, 26, 29, 31, 32, 40, 44, 48, 48, 50, 51, 60, 61, 63, 66, 67, 71, 72, 76, 76, 83, 84, 91, 94, 96, 100, 129, 135, 137, 146, 150, 154, 164, 167, 172, 174]}, "(0, 0, ζ)": {"ζ = 0": [0, 0, 0, 14, 28, 36, 41, 45, 46, 54, 56, 56, 59, 61, 64, 65, 72, 74, 77, 84, 84, 87, 92, 93, 94, 106, 136, 137, 140, 145, 152, 153, 156, 164, 169, 170], "ζ = 1/4*": [12, 14, 16, 25, 30, 36, 41, 45, 46, 47, 52, 56, 59, 64, 64, 69, 73, 74, 75, 82, 84, 88, 91, 92, 94, 106, 137, 137, 140, 144, 152, 153, 156, 164, 168, 172], "ζ = 1/2": [13, 22, 25, 29, 35, 39, 40, 41, 44, 46, 52, 53, 60, 64, 68, 70, 71, 71, 76, 81, 84, 88, 88, 92, 94, 105, 136, 138, 139, 144, 153, 153, 157, 164, 167, 174]}}, "density_of_states": {"bin_width_cm-1": 10, "percent_of_modes": [1, 2, 4, 7, 8, 10, 12, 10, 9, 3, 1, 1, 2, 7, 5, 8, 5, 4, 0]}, "mean_frequency_cm-1": 88, "mean_frequency_by_element_cm-1": {"Rb": 67, "Ag": 75, "Se": 120}, "debye_temperature_of_the_mean_frequency_K": 170, "widest_gap_cm-1": 0, "zero_point_energy_meV_per_atom": 16.4, "vibrational_free_energy_meV_per_atom": {"50 K": 14, "100 K": 4, "200 K": -31, "298 K": -78, "600 K": -266, "1000 K": -576}, "vibrational_entropy_J_per_K_mol_atoms": {"50 K": 12.2, "100 K": 25.1, "200 K": 41.0, "298 K": 50.6, "600 K": 67.9, "1000 K": 80.6}, "isochoric_heat_capacity_J_per_K_mol_atoms": {"50 K": 15.3, "100 K": 21.3, "200 K": 23.9, "298 K": 24.5, "600 K": 24.8, "1000 K": 24.9}, "isochoric_specific_heat_at_298_K_J_per_g_K": 0.259, "mean_on_site_force_constant_N_per_m": {"Rb": 24, "Ag": 48, "Se": 76}, "rms_displacement_along_one_axis_at_298_K_Å": null, "rms_displacement_along_one_axis_at_0_K_Å": null, "rms_displacement_by_axis_at_298_K_Å": null}, "structure": {"cell": {"a": 16.639, "b": 4.396, "c": 8.995, "beta": 113.53}, "sites": [["Rb", "4i", 0.1351, 0, 0.0476], ["Ag", "4i", 0.0585, 0, 0.406], ["Ag", "4i", 0.3112, 0, 0.561], ["Ag", "4i", 0.4094, 0, 0.3585], ["Se", "4i", 0.1992, 0, 0.6996], ["Se", "4i", 0.4799, 0, 0.7808]], "relaxed_in": "r²SCAN", "starting_structure": "a measured one from the Crystallography Open Database"}, "ground_state": {"method": "r²SCAN", "program": "dft", "energy_above_hull_meV_per_atom": 0, "magnetic_order": "none"}, "notes_on_the_results": {"notes": ["No mode is imaginary at the wavevectors that were calculated. Between them the interpolation dips to 6i cm⁻¹ in a few modes, which is probably its own error. Calculated directly at q = (1, 1/4, −1/2), where it gave 6i, the lowest mode is 4 cm⁻¹.", "The zone's boundary is listed only where a wave doubles the cell. The softest mode there has 87% of its kinetic energy on Ag and 12% on Se, and moves the atoms mostly along b. Ag moves furthest.", "The spectrum has no gap wider than 6 cm⁻¹.", "The displacements are unsettled and may be far off, and the sums at 50 to 200 K are less sure than the rest, since they rest on the longest waves, which the interpolation makes too soft.", "A mode at Γ or on the zone's boundary is too soft, beside the calculation's noise, to be sure of its frequency or that it's real.", "The remaining notes are on the crystal's structure and ground state.", "Learned potentials relaxed some other structures of this formula and put them higher, and DFT didn't calculate them, so one may still be lower."]}, "run_times": {"this_property": ["r²SCAN single point, 107 runs: from 9 s (12 atoms, 240 k-points) to 23 min (96 atoms, 30 k-points) on 16 vCPUs, summing to 4.4 h.", "r²SCAN DFPT permittivity and Born charges with their ground state (12 atoms, 144 k-points, further k-points of its own for the field's response): 3.5 min on 16 vCPUs (Intel Xeon).", "phonopy, phonon spectrum and thermal properties from given force constants (12 atoms): 5 s on 4 vCPUs (AMD EPYC).", "phonopy, phonon density of states from given force constants (12 atoms): 2 s on 4 vCPUs (AMD EPYC).", "phonopy, phonon dispersion from given force constants (12 atoms): 1 s on 4 vCPUs (AMD EPYC).", "Together these used 71 vCPU-hours."]}}